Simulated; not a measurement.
{"formula": "CaBeAsF", "space_group": "P4/nmm", "property": "band gap", "method": {"name": "HSE06, without phonons or spin–orbit coupling, but for the values that name the coupling", "program": "dft", "known_error": "In our tests on 150 semiconductors to which it gave 1 to 4 eV, HSE06 missed the measured gap by 0.3 eV on average, and was up to about 1 eV too narrow in ionic ones."}, "notes": ["The change that spin–orbit coupling makes to the gap is from HSE06 made self-consistent with it.", "In our tests on 16 gaps under 4 eV, HSE06 with the coupling was 0.2 eV narrower than measured on average, and it can be 1 eV narrower in an ionic crystal."], "structure": {"origin_choice": 2, "cell": {"a": 3.793, "c": 8.626}, "sites": [["Ca", "2c", 0.25, 0.25, 0.3457], ["Be", "2a", 0.75, 0.25, 0], ["As", "2c", 0.25, 0.25, 0.8436], ["F", "2b", 0.75, 0.25, 0.5]], "relaxed_in": "r²SCAN", "starting_structure": "a calculated one, made by putting other elements into a structure from the Materials Project or the Crystallography Open Database and relaxing it with the learned potential PET-OMat"}, "values": {"band_gap_eV": 1.81, "gap_type": "direct", "valence_top_at": "Γ", "conduction_bottom_at": "Γ", "least_direct_gap_eV": 1.81, "band_gap_with_spin_orbit_eV": 1.71, "least_direct_gap_with_spin_orbit_eV": 1.71}, "ground_state": {"method": "r²SCAN", "program": "dft", "energy_above_hull_meV_per_atom": 0, "band_gap_eV": 1.57, "magnetic_order": "none"}, "run_times": {"this_property": ["HSE06 single point (8 atoms, 72 k-points): 7 s on 16 vCPUs (AMD EPYC).", "r²SCAN+SOC single point with band energies (8 atoms, 64 k-points, with a search for the band edges over many further k-points): 6 s on 16 vCPUs (AMD EPYC).", "HSE06+SOC single point (8 atoms, 72 k-points): 26 s on 16 vCPUs (AMD EPYC).", "Together these used 10 vCPU-minutes."]}}